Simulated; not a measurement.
{"material": "perovskite SrTiO₃ with 3 Y for Sr and 3 Al for Ti in 8 formula units, with its cations in a quasi-random order, stress-free", "wanted": "its permittivity, soft modes and gap, as a capacitor's dielectric", "series": ["perovskite SrTiO₃ with 3 M for Sr and 3 Al for Ti in 8 formula units, with its cations in a quasi-random order, stress-free: M changes", "perovskite SrTiO₃ with n times 1 Y for Sr and 1 Al for Ti, with its cations in a quasi-random order, stress-free: the share changes", "perovskite ATiO₃ with 3 Y for A and 3 Al for Ti in 8 formula units, with its cations in a quasi-random order, stress-free: A changes"], "method": "Plane-wave PAW DFT in VASP 6.6.1 (a patched build, r10), at 0 K and without spin, in a neutral periodic cell, Sr₅Y₃Ti₅Al₃O₂₄. It has a cutoff of 600 eV, mostly the GW potentials, a correction for Pulay stress, and 8 k-points, moved a quarter of a step off Γ. Its cations' order is the one in that cell whose pair correlations are nearest to a random alloy's. The learned potential PET-MAD searched for distortions from 34 shaken starts, and PBEsol relaxed its lowest 3 minima and went on from the lowest. As the cell repeats, its added Y and Al atoms form endless sheets of sites under 4 Å apart. Each functional relaxed the atoms and the lattice itself, and went on downhill wherever a vibration at Γ was unstable, alone or with a strain, whose stiffness was taken from the learned potential. So only distortions with this cell's period were tried. Force constants are by central differences: along all 117 directions in PBEsol, and along the soft and polar ones (16 in r²SCAN+rVV10 and 16 in the LDA) in the others, with PBEsol's between the rest. Optical permittivities and Born charges are by perturbation theory, which VASP doesn't have for meta-GGAs. So each permittivity that is labelled r²SCAN+rVV10 has that functional's structure and forces, but PBEsol's optical part and Born charges on that structure. For fields of 1 MV/cm, the atoms are relaxed at fixed strain under the field's forces on their zero-field Born charges, with the symmetry that the field leaves. Gaps are on a finer mesh through Γ. A hybrid's is for the r²SCAN+rVV10 structure, as PBEsol's gap there plus the hybrid's change from it on a coarse mesh. The dielectric-dependent hybrid is PBE0 with its share of exact exchange set to 1 over PBEsol's mean optical permittivity there.", "definitions": "Permittivities are relative and at fixed strain, for one domain with classical ions at 0 K, and have no part from moving walls, hopping defects or carriers. a, b and c are the conventional axes of the ideal perovskite structure, as this cell deforms them. Where it shears them, values along a, b and c are along the three perpendicular directions that lie nearest to them. A mean is a third of the trace. A numerical range is for every force constant being 0.1 eV/Å² stiffer or softer, and a permittivity is given as over a value where a direction that carries a dipole is too flat to resolve. The permittivity between two fields is the change in electric displacement over the change in field, each applied to the relaxed cell. An axis's soft mode is the lowest transverse vibration that gives at least a tenth of the ions' permittivity along it, or else the one that gives most. Where several give about a tenth, a slight change in the forces can change which that is. A negative frequency is an imaginary one. A polar distortion is one that allows a polarisation which the ions on their ideal sites wouldn't, and may be only a dopant's off-centring. Shifts are from the nearest ideal sites, less the anions' mean shift. Their polarisation has no part from the electrons, and includes that of the atoms that move around a dopant or vacancy, which isn't ferroelectricity. Space groups hold within 0.012 Å, and coordinations are Hoppe's effective ones. A cell's framework is the bonds of the cations on Ti's sites, up to 1.3 times each one's mean length. The cell counts as its phase while it keeps most of the ideal framework's bonds, gains few others, and keeps roughly its shape, so it may be tilted, distorted, or rebuilt around a dopant.", "known_errors": ["Against measurements, where the first method is judged by marks that were set beforehand. In these checks alone, a cell with any polar distortion counts as having a 1/ε of 0, since none of the measured crystals is ferroelectric.", "1/ε of titanates and KTaO₃ at room temperature, in r²SCAN+rVV10, PBEsol and the LDA: 5 values are off by a mean 46%, 61% and 32%, or with signs −43%, −61% and −12% (mark 20%). That misses. Scored again afterwards, with each polar cell's own permittivity: 5 values are off by a mean 36%, 42% and 32%, or with signs −33%, −41% and −12%.", "1/ε of rutile, titanates and BaZrO₃ under 50 K, in r²SCAN+rVV10, PBEsol and the LDA: 6 values are off by a mean 32%, 49% and 31%, or with signs −27%, −49% and −2.7% (mark 20%). That misses.", "1/ε between undoped oxides or their axes, in r²SCAN+rVV10, PBEsol and the LDA: 20 changes are off by 23%, 24% and 26% of their mean size (mark 50%); the sign is right in 20, 20 and 20 of 20 (mark 80%). That passes. Scored again afterwards, with each polar cell's own permittivity: 20 changes are off by 24%, 26% and 26% of their mean size; the sign is right in 20, 19 and 20 of 20.", "1/ε with doping or alloying, in rutile, perovskites and MgO, where Al in rutile has only a sign, in r²SCAN+rVV10, PBEsol and the LDA: 7 changes are off by 132%, 122% and 136% of their mean size (mark 50%); the sign is right in 8, 5 and 7 of 10 (mark 80%). That misses. Scored again afterwards, with each polar cell's own permittivity: 7 changes are off by 62%, 72% and 63% of their mean size; the sign is right in 8, 6 and 7 of 10.", "Whether a crystal, alloy or strained film is ferroelectric when cold, in r²SCAN+rVV10, PBEsol and the LDA: it's right in 17, 15 and 17 of 19 (mark 80%). That passes.", "SrTiO₃'s permittivity between ±1 MV/cm at room temperature, from a fit that is probably extrapolated, and which of two directions in rutile a field lowers more, in r²SCAN+rVV10, PBEsol and the LDA: 1 value is off by 39%, 54% and 17%, or with signs 39%, 54% and 17% (mark 30%); the sign is right in 1, 1 and 1 of 1 (mark 100%). That misses.", "Undoped oxides' soft modes at room temperature, in r²SCAN+rVV10, PBEsol and the LDA: 11 values are off by a mean 17%, 27% and 15%, or with signs −14%, −27% and −9% (mark 15%). That misses.", "Undoped oxides' lattice constants at room temperature, in r²SCAN+rVV10, PBEsol and the LDA: 12 values are off by a mean 0.2%, 0.3% and 1.2%, or with signs −0.2%, −0.3% and −1.2% (mark 0.5%). That passes.", "Undoped oxides' optical permittivity, which for the first method is PBEsol's on its structure, in r²SCAN+rVV10, PBEsol and the LDA: 7 values are off by a mean 15%, 16% and 15%, or with signs 15%, 16% and 15% (mark 10%). That misses.", "Undoped oxides' gaps, mostly optical ones, in HSE06, the dielectric-dependent hybrid, r²SCAN+rVV10, PBEsol and the LDA: 18 values are off by a mean 8%, 6%, 29%, 42% and 40%, or with signs −2.6%, 3.0%, −29%, −42% and −40% (mark 10%); 11 changes are off by 38%, 20%, 38%, 48% and 43% of their mean size (mark 50%); the sign is right in 10, 11, 10, 9 and 10 of 11 (mark 80%). That passes.", "Undoped SrTiO₃ is slightly ferroelectric here in r²SCAN+rVV10 and PBEsol, but not in the LDA, so a change that undoes this can raise its permittivity. The real crystal isn't polar even when cold, because of its ions' quantum motion, which is left out here.", "A ferroelectric cell's permittivity is that of one frozen domain. So a dopant or strain that makes it more polar can lower it here, and yet raise it at room temperature, by bringing the Curie point nearer. No such permittivity has a check against measurements.", "A finer k-mesh moved a soft mode's force constant by up to 0.1 eV/Å² in rutile, anatase and SrTiO₃, which is about 3% of a permittivity of 100, and 30% of one of 1,000. Equivalent axes can differ by as much. Four cases were repeated whole on finer meshes, which moved their gaps by under 1%.", "In the first 63 repeats in Quantum ESPRESSO, with other potentials, PBEsol's 1/ε differed by a median 3%. Soft crystals differed more: KTaO₃'s permittivity was about 330 here and 2,500 there, and BaO's 109 and 75.", "A doped cell is one arrangement, and not an average over them. So the arrangement, and the cell's shape, can decide the sign of a change, and of a trend with the share.", "The learned potential slightly favours polar forms. Of the first 135 cells that were searched again from another seed, two ended lower, by 1 and 4 meV per formula unit. "], "doubts": ["Some of these results are doubtful; see the notes after them."], "static_permittivity_along_a_b_c": {"r²SCAN+rVV10": [73.1, 98.1, 41.7], "PBEsol": [97.2, 112, 47.3], "LDA": [78.6, 71.5, 40.6]}, "mean_static_permittivity": {"r²SCAN+rVV10": 71.0, "PBEsol": 85.4, "LDA": 63.6}, "principal_static_permittivities": {"r²SCAN+rVV10": [41.1, 72.6, 99.3], "PBEsol": [44.6, 93.8, 118], "LDA": [38.8, 68.2, 83.7]}, "optical_permittivity_along_a_b_c": {"PBEsol on the r²SCAN+rVV10 structure": [5.41, 5.41, 5.33], "PBEsol": [5.39, 5.39, 5.32], "LDA": [5.42, 5.4, 5.33]}, "along b (the most polarisable axis in PBEsol)": {"static_permittivity's_numerical_range": {"r²SCAN+rVV10": [91.9, 106], "PBEsol": [103, 123], "LDA": [68.3, 75.3]}, "permittivity_between_fields_of_±1_MV_per_cm": {"r²SCAN+rVV10": 80.7, "PBEsol": 85.5, "LDA": 66.3}, "polarisation_gained_in_each_field_uC_per_cm2": {"r²SCAN+rVV10": [6.52, 7.58], "PBEsol": [7.13, 7.84], "LDA": [5.71, 5.86]}, "energy_stored_in_each_field_J_per_cm3": {"r²SCAN+rVV10": [2.92, 3.45], "PBEsol": [3.16, 3.5], "LDA": [2.74, 2.82]}}, "soft_mode_along_a_b_c_per_cm": {"r²SCAN+rVV10": [62, 91, 207], "PBEsol": [47, 86, 167], "LDA": [57, 97, 207]}, "its_share_of_the_ions'_permittivity": {"r²SCAN+rVV10": [0.16, 0.36, 0.13], "PBEsol": [0.41, 0.51, 0.13], "LDA": [0.3, 0.15, 0.14]}, "the_cell's_lowest_and_highest_optical_vibration_per_cm": {"PBEsol": [47, 795]}, "gap_eV": {"r²SCAN+rVV10": 2.64, "PBEsol": 2.31, "LDA": 2.28, "HSE06": 3.8, "dielectric-dependent hybrid": 3.96}, "dielectric-dependent_hybrid's_share_of_exact_exchange": 0.186, "space_group": {"r²SCAN+rVV10": "P1, with a polar distortion", "PBEsol": "P1, with a polar distortion", "LDA": "P1, with a polar distortion"}, "a_b_c_A": {"r²SCAN+rVV10": [3.812, 3.811, 3.827], "PBEsol": [3.81, 3.807, 3.825], "LDA": [3.775, 3.772, 3.793]}, "angles_deg": {"r²SCAN+rVV10": [90.0, 90.1, 90.0], "PBEsol": [90.0, 90.2, 90.0], "LDA": [90.0, 90.1, 89.9]}, "volume_per_formula_unit_A3": {"r²SCAN+rVV10": 55.6, "PBEsol": 55.48, "LDA": 54.01}, "mean_polar_shift_of_Ti_along_a_b_c_A": {"r²SCAN+rVV10": [-0.031, 0.004, 0.027], "PBEsol": [-0.032, 0.004, 0.029], "LDA": [-0.019, 0.002, 0.023]}, "polarisation_of_the_ions'_shifts_by_formal_charges_uC_per_cm2": {"r²SCAN+rVV10": 9.2, "PBEsol": 9.5, "LDA": 8.1}, "mean_angle_at_the_anions_that_join_octahedra_deg": {"r²SCAN+rVV10": 161.7, "PBEsol": 160.5, "LDA": 160.5}, "what_explains_them_in_r²SCAN+rVV10": {"by_element": {"Sr": {"mean_bond_A": 2.647, "shortest_bond_A": 2.437, "coordination": 10.0, "largest_shift_A": 0.18, "mean_PBEsol_born_charge_along_a_b_c_e": [2.55, 2.57, 2.68]}, "Y": {"mean_bond_A": 2.45, "shortest_bond_A": 2.317, "coordination": 8.3, "largest_shift_A": 0.29, "mean_PBEsol_born_charge_along_a_b_c_e": [4.03, 3.92, 3.85]}, "Ti": {"mean_bond_A": 1.947, "shortest_bond_A": 1.874, "coordination": 5.9, "largest_shift_A": 0.06, "mean_PBEsol_born_charge_along_a_b_c_e": [6.44, 6.41, 5.83]}, "Al": {"mean_bond_A": 1.915, "shortest_bond_A": 1.897, "coordination": 6.0, "largest_shift_A": 0.03, "mean_PBEsol_born_charge_along_a_b_c_e": [3.2, 3.27, 3.93]}, "O": {"largest_shift_A": 0.57, "mean_PBEsol_born_charge_along_a_b_c_e": [-2.78, -2.77, -2.74]}}, "framework's_bonds": {"ideal": 48, "lost": 0, "new": 0}, "valence_edge": {"over_the_mean_potential_at_the_oxygen_cores_eV": 122.09, "elements'_shares": {"O": 0.94}}, "conduction_edge": {"over_the_mean_potential_at_the_oxygen_cores_eV": 124.72, "elements'_shares": {"Ti": 0.94}}}, "changes": {"from": "perovskite SrTiO₃, stress-free", "1000 over the mean static permittivity": {"r²SCAN+rVV10": 12.6, "PBEsol": 8.6, "LDA": 14.2, "methods_agree_on_the_sign": "yes"}, "the permittivity between fields of ±1 MV/cm along the most polarisable axis": {"r²SCAN+rVV10": -158.3, "PBEsol": -181.5, "LDA": -128.7, "methods_agree_on_the_sign": "yes"}, "the gap, in eV": {"r²SCAN+rVV10": 0.26, "PBEsol": 0.19, "LDA": 0.3, "HSE06": 0.31, "dielectric-dependent hybrid": 0.54, "methods_agree_on_the_sign": "yes"}}, "r²SCAN+rVV10_structure": {"cell_A": [[7.623, 0.003, -0.005], [0.003, 7.623, 0.001], [-0.005, 0.001, 7.655]], "fractional_positions": {"Sr": "0.9952 0.0055 0.9771; 0.0013 0.0028 0.5019; 0.9900 0.4974 0.9934; 0.5084 0.0044 0.9878; 0.4966 0.4978 0.0034", "Y": "0.9805 0.4943 0.5297; 0.5214 0.0077 0.5181; 0.4805 0.4943 0.5267", "Ti": "0.2469 0.2517 0.2479; 0.2452 0.7492 0.2533; 0.2473 0.7511 0.7512; 0.7505 0.2520 0.2526; 0.7488 0.7475 0.2539", "Al": "0.2479 0.2512 0.7477; 0.7485 0.2509 0.7489; 0.7474 0.7496 0.7473", "O": "0.2665 0.2235 0.9975; 0.0027 0.2050 0.2363; 0.3035 0.9984 0.3018; 0.2264 0.3004 0.5007; 0.9991 0.2704 0.7543; 0.2492 0.0028 0.7132; 0.2775 0.7765 0.9982; 0.0052 0.7955 0.2258; 0.2188 0.5001 0.2161; 0.2150 0.6971 0.4976; 0.9972 0.7331 0.7639; 0.2728 0.4985 0.7698; 0.7340 0.2579 0.9986; 0.5027 0.2991 0.2825; 0.7001 0.9994 0.2618; 0.7672 0.2449 0.5019; 0.4980 0.2400 0.7118; 0.7492 0.9996 0.7462; 0.7272 0.7409 0.9980; 0.5039 0.6971 0.2895; 0.8101 0.4986 0.2697; 0.7833 0.7527 0.5006; 0.5020 0.7609 0.6982; 0.7320 0.5004 0.7253"}}, "notes_on_the_results": {"doubts": ["In r²SCAN+rVV10, PBEsol and the LDA the cell is polar, so its permittivity may be a frozen ferroelectric's, and far from that at room temperature."]}, "run_times": ["a search with the learned potential PET-MAD, 3 runs (20 to 40 atoms): 88 to 281 s each on 16 vCPUs (AMD EPYC).", "PBEsol relaxation in VASP, 4 runs (40 atoms): 248 to 636 s each on 32 vCPUs (AMD EPYC, Intel Xeon).", "PBEsol forces on displaced atoms in VASP, 13 runs (40 atoms): 952 to 2,651 s each on 32 vCPUs (AMD EPYC, Intel Xeon).", "r²SCAN+rVV10 relaxation in VASP (40 atoms): 1,246 s on 32 vCPUs (AMD EPYC).", "PBEsol permittivity and Born charges by perturbation theory in VASP, 2 runs (40 atoms): 1,262 to 1,476 s each on 32 vCPUs (AMD EPYC).", "r²SCAN+rVV10 forces on displaced atoms in VASP, 6 runs (40 atoms): 785 to 1,241 s each on 32 vCPUs (AMD EPYC, Intel Xeon).", "r²SCAN+rVV10 relaxation under constant forces in VASP, 4 runs (40 atoms): 533 to 1,350 s each on 32 vCPUs (AMD EPYC).", "r²SCAN+rVV10 levels on a fine mesh in VASP (40 atoms): 834 s on 32 vCPUs (AMD EPYC).", "PBEsol relaxation under constant forces in VASP, 2 runs (40 atoms): 371 to 811 s each on 32 vCPUs (AMD EPYC).", "PBEsol levels on a fine mesh in VASP, 2 runs (40 atoms): 580 to 593 s each on 32 vCPUs (AMD EPYC).", "LDA relaxation in VASP (40 atoms): 433 s on 32 vCPUs (AMD EPYC).", "LDA forces on displaced atoms in VASP, 3 runs (40 atoms): 298 to 1,307 s each on 32 vCPUs (AMD EPYC, Intel Xeon).", "LDA permittivity and Born charges by perturbation theory in VASP (40 atoms): 1,515 s on 32 vCPUs (AMD EPYC).", "LDA relaxation under constant forces in VASP, 2 runs (40 atoms): 251 to 418 s each on 32 vCPUs (Intel Xeon).", "LDA levels on a fine mesh in VASP (40 atoms): 293 s on 32 vCPUs (AMD EPYC).", "HSE06 single point in VASP, 3 runs (20 to 40 atoms): 238 to 879 s each on 32 vCPUs (AMD EPYC).", "dielectric-dependent hybrid single point in VASP (40 atoms): 702 s on 32 vCPUs (AMD EPYC).", "PBEsol relaxation in VASP, 4 runs (20 atoms): 72 to 316 s each on 16 vCPUs (AMD EPYC).", "PBEsol forces on displaced atoms in VASP, 4 runs (20 atoms): 243 to 1,289 s each on 16 vCPUs (AMD EPYC, Intel Xeon).", "r²SCAN+rVV10 relaxation in VASP, 3 runs (20 atoms): 293 to 1,237 s each on 16 vCPUs (AMD EPYC).", "PBEsol permittivity and Born charges by perturbation theory in VASP, 2 runs (20 atoms): 324 to 1,308 s each on 16 vCPUs (AMD EPYC).", "r²SCAN+rVV10 forces on displaced atoms in VASP, 5 runs (20 atoms): 353 to 840 s each on 16 vCPUs (AMD EPYC, Intel Xeon).", "LDA relaxation in VASP, 2 runs (20 atoms): 111 to 856 s each on 16 vCPUs (AMD EPYC).", "LDA forces on displaced atoms in VASP, 3 runs (20 atoms): 135 to 312 s each on 16 vCPUs (AMD EPYC, Intel Xeon).", "PBEsol levels on a fine mesh in VASP, 2 runs (20 atoms): 95 to 176 s each on 16 vCPUs (AMD EPYC)."]}